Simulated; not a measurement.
{"formula": "Cr4As3", "space_group": "Cm", "property": "relaxed structure and formation energy", "method": {"name": "r²SCAN", "program": "dft", "known_error": "On magnetic metals in our tests, it missed measured formation enthalpies by 0.08 eV per atom and volumes by 2% on average. Its competing phases and elements may have used any of our builds. Put on one zero, their energies agreed within 0.13 meV per atom in nine of ten, but about one magnetic run in fifty ended in another state."}, "notes": ["A learned potential took the relaxation's first steps, and DFT finished it. No distortion of lower symmetry was looked for, except any that an order of spins or orbitals brings, so the crystal may be unstable against one.", "The hull is built from a list of measured and predicted phases of these elements, in the same method. Most of those were relaxed by a learned potential and then loosely by DFT, which in a few left the potential's cell as it was.", "In our tests the cohesive energies of 22 transition metals missed by 0.4 eV per atom on average, and a compound carries its elements' errors in proportion.", "The states at the Fermi level are averaged over about 0.1 eV.", "A label such as Cr1 counts that element's sites, in the structure's order.", "r²SCAN puts the magnetic metals Cr, Fe and Co too low in energy beside many of their compounds, so one that has been made can seem unstable, most of all where that element is among its competing phases. In our tests, the formation energies of CoSb, Co₂P, Zr₂Co, HfCo₂, FeGe, FeSi and Cr₃Si lay about 0.1 to 0.2 eV per atom above measured ones, but those of Pt's alloys with Cr or Fe (CrPt₃, FePt, FePt₃ and Fe₃Pt) lay about as far below.", "r²SCAN can give a metal moments that are too large, or that the real one lacks, and can choose the wrong order.", "r²SCAN's large moments on Cr made several metals' volumes over 5% too large in our tests."], "caution": "Some of these results are doubtful; see the notes after them.", "structure": {"cell": {"a": 13.219, "b": 3.666, "c": 9.671, "beta": 103.65}, "sites": [["Cr", "2a", 0, 0, 0], ["Cr", "2a", 0.0006, 0, 0.5097], ["Cr", "2a", 0.2229, 0, 0.6539], ["Cr", "2a", 0.3509, 0, 0.0442], ["Cr", "2a", 0.4364, 0, 0.7726], ["Cr", "2a", 0.5668, 0, 0.214], ["Cr", "2a", 0.6567, 0, 0.9545], ["Cr", "2a", 0.7756, 0, 0.3351], ["As", "2a", 0.0716, 0, 0.7779], ["As", "2a", 0.1889, 0, 0.1516], ["As", "2a", 0.3604, 0, 0.5063], ["As", "2a", 0.6364, 0, 0.4848], ["As", "2a", 0.8137, 0, 0.8388], ["As", "2a", 0.936, 0, 0.2311]], "relaxed_in": "r²SCAN", "before_relaxation": {"source": "a calculated one from the Alexandria database", "space_group": "C2/m", "cell": {"a": 13.01, "b": 3.56, "c": 9.325, "beta": 103.64}, "sites": [["Cr", "2a", 0, 0, 0], ["Cr", "2c", 0, 0, 0.5], ["Cr", "4i", 0.2177, 0, 0.166], ["Cr", "4i", 0.3525, 0, 0.5533], ["Cr", "4i", 0.4332, 0, 0.2984], ["As", "4i", 0.0619, 0, 0.271], ["As", "4i", 0.1896, 0, 0.6495], ["As", "4i", 0.3615, 0, 0.021]]}}, "values": {"formation_energy_eV_per_atom": -0.307, "energy_above_hull_meV_per_atom": 40, "cohesive_energy_eV_per_atom": 3.53, "band_gap_eV": 0.0, "states_at_fermi_level_per_eV_per_atom": 0.36, "unenhanced_sommerfeld_coefficient_mJ_per_K2_per_mol_of_atoms": 0.86, "density_g_per_cm3": 6.31, "volume_Å3_per_atom": 16.27, "magnetic_order": "antiferromagnetic", "kind_of_order_is_decided_in_this_method": true, "net_moment_μB_per_formula_unit": 0.0, "dimensions_of_bonding": 3, "is_polar": true, "nearest_neighbours_Å": {"Cr–As": 2.53}, "neighbours": {"Cr1": "4 As at 2.54 to 2.59 Å and 8 Cr at 2.75 to 2.88 Å", "Cr2, Cr3 and Cr8": "6 As at 2.54 to 2.64 Å and 2 Cr at 2.73 to 3.05 Å [CrAs₆ octahedron, angles 84 to 97°]", "Cr4": "5 As (1 at 2.59, 2 at 2.63 and 2 at 2.66 Å) and 6 Cr at 2.80 to 3.11 Å", "Cr5 and Cr6": "5 As at 2.53 to 2.62 Å and 5 Cr at 2.73 to 3.09 Å", "Cr7": "5 As (3 at 2.58 and 2 at 2.61 Å) and 6 Cr at 2.88 to 3.11 Å", "As1": "7 Cr at 2.54 to 2.58 Å", "As2 and As5": "8 Cr at 2.58 to 2.66 Å", "As3 and As4": "6 Cr at 2.53 to 2.62 Å", "As6": "7 Cr (3 at 2.55, 1 at 2.57 and 3 at 2.63 Å)"}, "lowest_mixture_of_other_formulas": [{"formula": "CrAs", "space_group": "P6_3/mmc", "share_of_atoms": 0.857, "formation_energy_eV_per_atom": -0.404, "structure_is_from": "the Materials Project"}, {"formula": "Cr", "share_of_atoms": 0.143}], "energy_above_that_mixture_meV_per_atom": 40}, "measured": ["Measured at an unlisted temperature: a = 13.168 Å, b = 3.542 Å, c = 9.302 Å and β = 102.19° (Monatshefte für Chemie 101, 1696, 1970; COD 1539634). The relaxed volume is 7.4% larger. In the measured cell, the relaxed fractional coordinates put every atom within 0.15 Å of its measured place.", "Measured: volume 15.15 Å³/atom (diffraction)."], "notes_on_the_results": {"notes": ["The crystal's relaxation began in space group C2/m with 14 atoms in the primitive cell, and didn't keep that symmetry.", "Through its 4 to 6 As, each Cr shares faces with 0 to 2 Cr, edges with 6 to 11 Cr, and corners with 10 to 15 Cr (Cr–As–Cr 119 to 163°).", "The formation energy is relative to antiferromagnetic bcc Cr and black As (not its usual form).", "An estimate puts this formula's other structure higher. It rests on a stored DFT result in the DFT code's r²SCAN.", "Against the structure on which the magnetic orders were first compared, the lowest one's relaxation strains the crystal by up to 3.5% and shifts atoms by up to 0.11 Å."]}, "run_times": {"relaxation_and_ground_state": ["The learned potential PET-OMat, first guess at the structure, which DFT may not use (14 atoms): 10 s on 4 vCPUs (AMD EPYC).", "r²SCAN single point (14 atoms, 60 k-points, spin-polarised): 2.7 min on 4 vCPUs (Intel Xeon).", "r²SCAN relaxation, 9 runs (spin-polarised): from 23 s (14 atoms, 180 k-points, 3 steps) to 2.0 min (28 atoms, 90 k-points, 6 steps) on 16 vCPUs, summing to 9.3 min.", "r²SCAN single point, 71 runs (spin-polarised): from 6 s (14 atoms, 144 k-points, light settings) to 2.4 min (28 atoms, 75 k-points, light settings) on 16 vCPUs, summing to 34 min.", "r²SCAN single point with band energies (28 atoms, 216 k-points, bands at 169 k-points, spin-polarised): 5.5 min on 16 vCPUs (Intel Xeon).", "Together these used 13 vCPU-hours."]}}